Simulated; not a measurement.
{"formula": "KFeH4P4O14", "space_group": "P-1", "property": "effective masses", "method": {"name": "r²SCAN+U+rVV10 without spin–orbit coupling or phonons, as the bare bands' conductivity masses, averaged over each edge's carriers at 300 K", "program": "The DFT code and BoltzTraP2 26.3.1"}, "notes": ["A carrier's mass is the harmonic mean over directions.", "The distance to the next band is the least at one k-point, among the states within 0.1 eV of the edge.", "The moments are held in their order, which a real crystal may have lost at 300 K. Another order, even of nearly the same energy, can halve or double a heavy mass.", "Values are capped at 50 mₑ. A heavier mass is only rough, and the interpolation's noise can make it far too light.", "These masses can depend strongly on the U, and with the same U two codes differed by a quarter in one of our tests. Real carriers in such a crystal may hop as small polarons, which are left out.", "The remaining notes are on the crystal's structure and ground state.", "In our tests on oxides, the gap in r²SCAN with a U missed measured ones by 0.5 eV on average, and was about as often too wide as too narrow.", "r²SCAN+U+rVV10 can choose the wrong magnetic order, or give one to a crystal that really has none."], "caution": "Some of these results are doubtful; see the notes after them.", "structure": {"cell": {"a": 4.953, "b": 7.377, "c": 7.704, "alpha": 82.73, "beta": 83.56, "gamma": 75.21}, "sites": [["K", "1a", 0, 0, 0], ["Fe", "1c", 0, 0.5, 0], ["H", "2i", 0.115, 0.7897, 0.4205], ["H", "2i", 0.3096, -0.0082, 0.6147], ["P", "2i", 0.3192, 0.2332, 0.32], ["P", "2i", 0.4184, 0.611, 0.2371], ["O", "2i", 0.1762, 0.2657, 0.1518], ["O", "2i", 0.1711, 0.1566, 0.482], ["O", "2i", 0.2596, 0.6361, 0.0751], ["O", "2i", 0.2716, 0.4096, 0.7992], ["O", "2i", 0.3016, 0.7797, 0.3474], ["O", "2i", 0.3578, 0.433, 0.3613], ["O", "2i", 0.3799, 0.8939, 0.7147]], "relaxed_in": "r²SCAN+U+rVV10 (U = 2.5 eV on Fe)", "starting_structure": "a calculated one from the Open Quantum Materials Database"}, "values": {"electron_mass_mₑ": "over 50", "electron_masses_by_direction_mₑ": {"at 3° from b": "over 50", "at 6° from the normal to the ab plane": "over 50", "normal to the bc plane": "over 50"}, "electron_mass_within_layers_mₑ": "over 50", "electron_density_of_states_mass_mₑ": 26, "effective_density_of_conduction_states_at_300_K_per_cm3": 3.3e+21, "distance_to_the_next_conduction_band_of_its_spin_eV": 0.03, "hole_mass_mₑ": 39, "hole_masses_by_direction_mₑ": {"at 20° from [11−1]": 23, "at 19° from the normal to the bc plane": 38, "at 16° from [011]": "over 50"}, "hole_mass_within_layers_mₑ": 48, "hole_density_of_states_mass_mₑ": 12, "effective_density_of_valence_states_at_300_K_per_cm3": 1.1e+21, "distance_to_the_next_valence_band_of_its_spin_eV": 0.12}, "ground_state": {"method": "r²SCAN+U+rVV10", "program": "dft", "energy_above_hull_meV_per_atom": 0, "magnetic_order": "antiferromagnetic"}, "notes_on_the_results": {"notes": ["Electrons: 310 mₑ at 3° from b, 920 at 6° from the normal to the ab plane and 8300 normal to the bc plane, with a harmonic mean of 680. Within the layers the mass runs from 310 mₑ along b to 7800 at 5° from the normal to the bc plane, with a harmonic mean of 600. Their density-of-states mass, with all bands and valleys, is 26.0 mₑ. At the edge's own wavevector, the next band of its spin lies 0.06 eV higher. Among the states within 0.1 eV of the edge, that vertical distance falls to about 0.03 eV.", "Holes: 22.6 mₑ at 20° from [11−1], 38.2 at 19° from the normal to the bc plane and 140 at 16° from [011], with a harmonic mean of 38.6. Within the layers the mass runs from 37.0 mₑ at 5° from the normal to the bc plane to 69 along b, with a harmonic mean of 48.2, or 42.5 with the heavier counted as 50. Their density-of-states mass, with all bands and valleys, is 12.3 mₑ. At the edge's own wavevector, the next band of its spin lies 0.19 eV lower. Among the states within 0.1 eV of the edge, that vertical distance falls to about 0.12 eV.", "The magnetic cell is twice as large as the crystal's primitive cell. That folds the bands, so the next band can be the same one, brought from another wavevector."], "on_the_method": {"known_error": "We have no test on magnets or on bands as narrow as its electrons' and holes', whose masses depend strongly on the functional and the U, and whose real carriers often hop as small polarons."}}, "run_times": {"this_property": ["r²SCAN+U+rVV10 single point with band energies, 4 runs (48 atoms, 90 k-points, spin-polarised): from 49 s (bands at 61 k-points) to 2.9 min (bands at 320 k-points) on 16 vCPUs (AMD EPYC), summing to 6.5 min.", "BoltzTraP2, band interpolation and Boltzmann transport (48 atoms, 22 bands, 82 irreducible k-points): 7 s on 4 vCPUs (AMD EPYC).", "Together these used 1.7 vCPU-hours."]}}